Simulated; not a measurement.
{"fragment": "CH3CH2CH3", "formula": "C3H8", "face": "Al₃Ti(110)", "about": "Part of a network of reactions for the thermal atomic layer deposition of Al3Ti on itself. The slab was cut from the crystal at rev-vdW-DF2's lattice (a = 3.833, c = 8.610 Å), and is 8.1 Å thick, with its lowest 57% of atoms held and Al outermost. In rev-vdW-DF2 it had the lowest surface energy of 23 endings of 9 low-index faces that aren't polar, each in its smallest cell, at chemical potentials midway between those of the film's equilibria with its two neighbouring solids. In rev-vdW-DF2's tests of this slab with Cl, CO and an adatom, a finer k-mesh than the energies' moved an energy of adsorption by up to 0.03 eV (1.9%), a wider cell (where the site was the same) by 0.007 eV (0.5%), and more held layers by 0.07 eV (4.5%), where the percentages are of those energies' mean size.", "method": "Plane-wave PAW DFT. rev-vdW-DF2 made the structures and vibrations, from starts that learned potentials proposed, and r²SCAN+rVV10, optB88-vdW and RPBE are single points on those structures. optB88-vdW is close kin to rev-vdW-DF2, so their agreement shows little, and RPBE has no dispersion, so it binds large fragments too weakly. A star marks what is adsorbed. Each fragment is alone in its cell on a clean face, where a film that grows is crowded and rough. Energies are electronic, with no zero-point energy unless they say so. The slab is Al66Ti18, with its lowest 48 atoms held, in a cell of 1.40 nm² by 25 Å, with a dipole correction. Its k-mesh is 2×2 shifted for structures and 3×3 shifted for energies, which are extrapolated from a Gaussian smearing of 0.2 eV. Each energy had a search for lower electronic states. rev-vdW-DF2's also tested for a magnet, and the other methods have spin only where it found one. Free molecules and solids were relaxed in rev-vdW-DF2 too, in cells and meshes of their own, and each method has one cutoff for them and the slab. Atoms count as bonded within 1.22 times the sum of their covalent radii plus 0.1 Å, and hollows of different stacking aren't told apart. Wavenumbers are with the slab held still, so by the reduced mass the stretch of a bond to one of its atoms is too low, by up to about half where that atom is much the lighter.", "search": "The learned potential PET-MAD relaxed 112 starts, which were made by docking it at random sites. It then tried 64 changes to the lowest. Another learned potential relaxed 144 more starts. DFT relaxed 5 of the proposed structures.", "known_errors": ["Against 9 binding energies of H, O and small molecules on Ru, Rh and Ir, derived from measurements, the mean absolute error was 0.33 eV (29% of the mean size) in rev-vdW-DF2, 0.49 (43%) in r²SCAN+rVV10, 0.33 (29%) in optB88-vdW and 0.29 (25%) in RPBE. In rev-vdW-DF2, all of them were too strong. RPBE's error is mostly that of NH₃ and two alkanes, which it binds too weakly or not at all. In rev-vdW-DF2, 7 differences between them of over 0.2 eV (0.61 on average) were 25% off, and 100% had the right sign. So rev-vdW-DF2 missed our pass mark (0.2 eV and 25%, with differences under 50% off and 85% right in sign). Trends between faces are barely tested. No measured case had a halogen, a precursor or a large ligand, or was on Mo or a compound.", "A random 75 early fragments were searched again, about three times as hard and from another seed. In rev-vdW-DF2 that found a state over 0.1 eV lower (3% of a mean formation energy) in 6 of them, by at most 0.8 eV. The larger ones among them had had about 50 to 65 starts on PET-MAD, where later ones have 112."], "adsorption_energy_eV": {"reaction": "CH3CH2CH3(g) → CH3CH2CH3*", "rev-vdW-DF2": -0.27, "r²SCAN+rVV10": -0.26, "optB88-vdW": -0.33, "RPBE": 0.11, "range": "0.44 eV, 181% of their mean size (0.07 eV without RPBE)", "signs": "differ, but only by RPBE's"}, "formation_energy_eV": {"reaction": "3 CH4(g) → CH3CH2CH3* + 2 H2(g)", "rev-vdW-DF2": 1.06, "r²SCAN+rVV10": 1.25, "optB88-vdW": 1.0, "RPBE": 1.72, "range": "0.72 eV, 57% of their mean size (0.25 eV without RPBE)", "signs": "agree"}, "desorption": {"about": "Whole, by detailed balance with an ideal gas, assuming that every collision sticks with no barrier, on 15 sites a nm². It may react sooner. The adsorbate's atoms vibrate harmonically on a rigid slab, with imaginary modes and those under 50 cm⁻¹ raised to that, which understates the entropy of what is loosely bound.", "°C": [200, 300, 400], "rev-vdW-DF2_zero_point_change_on_adsorbing_eV": 0.01, "free_energy_of_adsorption_at_10_Pa_eV": {"rev-vdW-DF2": [0.78, 0.99, 1.19], "r²SCAN+rVV10": [0.79, 1.0, 1.2], "optB88-vdW": [0.72, 0.92, 1.13]}, "log10_rate_constant_per_s": {"rev-vdW-DF2": [12.4, 12.7, 12.9], "r²SCAN+rVV10": [12.5, 12.8, 13.0], "optB88-vdW": [11.7, 12.2, 12.4], "range": [0.8, 0.6, 0.6]}, "unbound_at_this_structure_or_too_weakly_bound_for_a_rate_in": ["RPBE"]}, "in_rev-vdW-DF2": {"bonded": "no bond to the slab", "bonds_to_the_slab_Å": "none, and the nearest contact is 3.22 Å", "own_bonds_Å": {"C1–C5": 1.53, "C5–C8": 1.53}, "bader_charge_e": -0.06, "bader_charges_e": {"C1": 0.02, "C5": 0.06, "C8": 0.03}, "work_function_eV": {"clean": 4.3, "with_it": 4.24}, "largest_move_of_a_slab_atom_Å": 0.01, "wavenumbers_cm-1": "3 31 38 56 67 77 230 278 363 725 857 880 900 1041 1139 1168 1271 1318 1350 1369 1427 1429 1440 1448 1455 2896 2917 2924 2936 2977 2985 2991 2996", "structure_Å": "C1 0.00 0.00 3.59; H2 0.24 -0.04 4.66; H3 0.83 -0.47 3.04; H4 -0.03 1.06 3.29; C5 -1.32 -0.71 3.30; H6 -1.55 -0.64 2.22; H7 -2.15 -0.19 3.82; C8 -1.30 -2.18 3.72; H9 -1.11 -2.28 4.80; H10 -2.25 -2.69 3.50; H11 -0.50 -2.73 3.20"}, "run_times": ["a search for a fragment's poses with the learned potential PET-MAD (95 atoms): 636 s on 16 vCPUs (AMD EPYC).", "relaxations with a learned potential, and not DFT (95 atoms): 23 s on one shared H100.", "rev-vdW-DF2 relaxation of a slab, 6 runs (84 to 95 atoms): 22 to 450 s each on 16 vCPUs (AMD EPYC, Intel Xeon).", "rev-vdW-DF2 single point on a slab, with a search for lower electronic states, 3 runs (84 to 95 atoms): 16 to 228 s each on 16 vCPUs (AMD EPYC).", "r²SCAN+rVV10 single point on a slab, with a search for lower electronic states, 2 runs (84 to 95 atoms): 87 to 95 s each on 16 vCPUs (AMD EPYC).", "optB88-vdW single point on a slab, with a search for lower electronic states, 2 runs (84 to 95 atoms): 23 to 115 s each on 16 vCPUs (AMD EPYC, Intel Xeon).", "RPBE single point on a slab, with a search for lower electronic states, 2 runs (84 to 95 atoms): 21 s each on 16 vCPUs (AMD EPYC).", "rev-vdW-DF2 force constants of an adsorbate by finite differences in the DFT code, 2 runs (95 atoms): 520 to 719 s each on 16 vCPUs (AMD EPYC)."]}